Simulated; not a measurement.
{"formula": "BiMgIO6", "space_group": "P312", "property": "phonon spectrum", "method": {"name": "harmonic phonons by finite displacements in r²SCAN", "program": "The DFT code for the forces and phonopy 4.13 for the dynamical matrices, with our own scripts for the force constants, their interpolation and the sums", "known_error": "In our tests of r²SCAN on insulators without moments, the highest optical frequency at Γ, without any longitudinal shift, was typically 1.3% from the measured one (91 crystals) and the entropy at 298 K 1.2% (62), with nine in ten within about 6 and 4%, but one soft polar mode was 30% too low. Those tests had phonopy's usual interpolation, and not this one, which hasn't been tested against measurement. It's least sure for the softest sound waves, which it can make too stiff or too soft, and so for the displacements, above all in layers, chains or molecules."}, "notes": ["The force constants are from frozen waves at 4 distinct wavevectors, on a superlattice that is at least 9 Å across.", "The LO–TO splitting is from Born charges and ε∞ found by perturbation theory with r²SCAN.", "The optical frequencies at Γ are without the shift of the longitudinal modes.", "On a superlattice under 10 Å across the displacements may be off by 5% or more, since it has few of the long waves on which they rest.", "The sums over the modes are given whether or not the crystal survives to each temperature, and leave out anharmonicity and thermal expansion.", "An instability between the calculated wavevectors could be missed, as could a weak one to a uniform strain.", "The Debye temperature is that of a Debye spectrum with the same mean frequency, and can lie far from the usual one, which rests on the sound waves.", "The vibrations are calculated without spin–orbit coupling, which can shift them with such heavy atoms.", "The remaining notes are on the crystal's structure and ground state.", "With spin–orbit coupling a gap in r²SCAN is usually too narrow, so it needn't be nearer the real one than the gap without."], "structure": {"cell": {"a": 5.225, "c": 4.936}, "sites": [["Bi", "1a", 0, 0, 0], ["Mg", "1d", "1/3", "2/3", 0.5], ["I", "1f", "2/3", "1/3", 0.5], ["O", "6l", 0.3796, 0.0252, 0.7151]], "relaxed_in": "r²SCAN", "starting_structure": "a calculated one from the Alexandria database"}, "values": {"has_imaginary_modes": false, "highest_frequency_cm-1": 746, "optical_frequencies_at_gamma_cm-1": [100, 106, 106, 178, 216, 216, 257, 320, 320, 353, 394, 394, 399, 399, 456, 512, 512, 533, 551, 551, 596, 663, 663, 704], "highest_longitudinal_frequency_at_gamma_cm-1": 741, "frequencies_at_zone_boundary_cm-1": {"L": [52, 81, 86, 94, 125, 158, 161, 214, 239, 260, 295, 319, 341, 359, 381, 433, 453, 469, 510, 512, 556, 566, 595, 635, 645, 702, 702], "M": [65, 70, 74, 102, 118, 157, 177, 236, 240, 260, 322, 332, 335, 361, 363, 440, 453, 458, 512, 524, 568, 570, 616, 632, 632, 706, 718], "A": [76, 76, 105, 105, 133, 146, 204, 204, 228, 311, 314, 328, 328, 394, 394, 411, 411, 518, 519, 519, 526, 603, 603, 629, 629, 693, 746]}, "dispersion_cm-1": {"(ζ, 0, 0)": {"ζ = 0": [0, 0, 0, 100, 106, 154, 178, 216, 219, 257, 320, 322, 353, 394, 396, 399, 440, 456, 512, 533, 542, 551, 596, 613, 663, 704, 741], "ζ = 1/4*": [42, 55, 92, 94, 112, 155, 173, 217, 225, 265, 333, 334, 346, 366, 367, 432, 449, 452, 512, 524, 561, 564, 600, 619, 651, 704, 731], "ζ = 1/2": [65, 70, 74, 102, 118, 157, 177, 236, 240, 260, 322, 332, 335, 361, 363, 440, 453, 458, 512, 524, 568, 570, 616, 632, 632, 706, 718]}, "(ζ, ζ, 0)": {"ζ = 0": [0, 0, 0, 100, 106, 154, 178, 216, 219, 257, 320, 322, 353, 394, 396, 399, 440, 456, 512, 533, 542, 551, 596, 613, 663, 704, 741], "ζ = 1/3*": [76, 83, 88, 97, 136, 137, 182, 203, 255, 277, 320, 346, 346, 353, 364, 425, 439, 482, 507, 518, 571, 591, 603, 611, 656, 702, 707], "ζ = 1/2": [65, 70, 74, 102, 118, 157, 177, 236, 240, 260, 322, 332, 335, 361, 363, 440, 453, 458, 512, 524, 568, 570, 616, 632, 632, 706, 718]}, "(0, 0, ζ)": {"ζ = 0": [0, 0, 0, 106, 106, 138, 216, 216, 221, 275, 320, 320, 353, 394, 394, 399, 399, 510, 512, 512, 533, 551, 551, 663, 663, 704, 738], "ζ = 1/4*": [48, 53, 82, 104, 113, 151, 206, 218, 224, 284, 317, 331, 341, 392, 394, 405, 410, 514, 516, 516, 530, 560, 580, 643, 658, 698, 742], "ζ = 1/2": [76, 76, 105, 105, 133, 146, 204, 204, 228, 311, 314, 328, 328, 394, 394, 411, 411, 518, 519, 519, 526, 603, 603, 629, 629, 693, 746]}}, "density_of_states": {"bin_width_cm-1": 40, "percent_of_modes": [0, 7, 9, 6, 4, 5, 5, 3, 10, 6, 4, 6, 7, 3, 7, 6, 3, 6, 2]}, "mean_frequency_cm-1": 371, "mean_frequency_by_element_cm-1": {"Bi": 92, "Mg": 346, "I": 275, "O": 438}, "debye_temperature_of_the_mean_frequency_K": 712, "widest_gap_cm-1": 16, "branch_groups": [{"branches": 25, "range_cm-1": [0, 664], "kinetic_energy_percent": {"O": 65, "Bi": 12, "Mg": 12, "I": 12}}, {"branches": 2, "range_cm-1": [680, 746], "kinetic_energy_percent": {"O": 93}}], "zero_point_energy_meV_per_atom": 69.0, "vibrational_free_energy_meV_per_atom": {"50 K": 69, "100 K": 67, "200 K": 58, "298 K": 41, "600 K": -44, "1000 K": -213}, "vibrational_entropy_J_per_K_mol_atoms": {"50 K": 1.7, "100 K": 5.3, "200 K": 12.7, "298 K": 19.4, "600 K": 34.2, "1000 K": 46.3}, "isochoric_heat_capacity_J_per_K_mol_atoms": {"50 K": 3.3, "100 K": 7.5, "200 K": 14.5, "298 K": 18.6, "600 K": 23.0, "1000 K": 24.2}, "isochoric_specific_heat_at_298_K_J_per_g_K": 0.368, "mean_on_site_force_constant_N_per_m": {"Bi": 142, "Mg": 193, "I": 850, "O": 212}, "rms_displacement_along_one_axis_at_298_K_Å": {"Bi": 0.078, "Mg": 0.077, "I": 0.059, "O": 0.087}, "rms_displacement_along_one_axis_at_0_K_Å": {"Bi": 0.032, "Mg": 0.05, "I": 0.029, "O": 0.057}, "rms_displacement_by_axis_at_298_K_Å": {"Bi": {"c": 0.076, "perpendicular to c": 0.078}, "Mg": {"c": 0.09, "perpendicular to c": 0.07}, "I": {"c": 0.065, "perpendicular to c": 0.057}, "O": {"c": 0.091, "perpendicular to c": 0.084}}}, "ground_state": {"method": "r²SCAN", "program": "dft", "energy_above_hull_meV_per_atom": 0, "magnetic_order": "none"}, "notes_on_the_results": {"notes": ["For the interpolation, each force constant, apart from the dipoles' part, which is summed by Ewald's method, is shared among its pair's periodic images, with weights that fall as the seventh power of their distance, and the shares are then adjusted to meet Born and Huang's conditions of rotational invariance and zero stress. That leaves the modes at the superlattice's own wavevectors as they were calculated.", "The zone's boundary is listed only where a wave doubles the cell. The softest mode there has 73% of its kinetic energy on Bi, 13% on I and 11% on O, and moves the atoms mostly perpendicular to c. Bi moves furthest.", "The dispersion's lines are in the reciprocal axes of the conventional cell, and run from Γ up to the wave that doubles the primitive cell. A point with * is interpolated, which is least sure for the lowest branches, and can make a real mode imaginary, or an imaginary one real. At ζ = 0 the longitudinal modes have their shift for that direction. On a superlattice under 10 Å across, a low mode with * can be off by half or more, as one was in our test of HfVGe.", "The remaining notes are on the crystal's structure and ground state.", "Without spin–orbit coupling, a wide gap in r²SCAN of an oxide of Bi is typically within about 10% of the measured edge of absorption."]}, "run_times": {"this_property": ["r²SCAN single point, 13 runs (9 atoms, 288 k-points): 24 to 40 s each on 4 vCPUs (Intel Xeon), summing to 7.5 min.", "r²SCAN single point, 34 runs (18 atoms, 144 k-points): 7 to 32 s each on 16 vCPUs, summing to 12 min.", "r²SCAN DFPT permittivity and Born charges with their ground state (9 atoms, 150 k-points, further k-points of its own for the field's response): 24 s on 16 vCPUs (Intel Xeon).", "phonopy, phonon spectrum and thermal properties from given force constants (9 atoms): 3 s on 4 vCPUs (Intel Xeon).", "phonopy, phonon spectrum and thermal properties from given force constants (9 atoms): 16 s on 1 vCPU (Intel Xeon).", "phonopy, phonon density of states from given force constants (9 atoms): 6 s on 1 vCPU (Intel Xeon).", "phonopy, phonon dispersion from given force constants (9 atoms): 1 s on 1 vCPU (Intel Xeon).", "Together these used 3.9 vCPU-hours."]}}